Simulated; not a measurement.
{"formula": "La8Bi5Te", "space_group": "I-4", "property": "Bader charges", "method": {"name": "r²SCAN+rVV10, with Bader's analysis of the density", "program": "our DFT code", "known_error": "In our tests on over 100 crystals, our DFT code's and VASP's mean charges of an element differed by 0.01 e in the median, and by about 0.3 e at most, in perchlorates, where our DFT code's match a calculation with all the electrons."}, "notes": ["A Bader charge is not an oxidation state: in a salt it's usually smaller, and in an alloy it also counts how the atoms share the space.", "Our own script averages the atoms' charges, and gives any maximum of the density on a bond between two like atoms of a non-metal or metalloid to those atoms.", "Electrons between the atoms, as in an electride, count as an atom's unless the density has a maximum there.", "The values leave out spin–orbit coupling."], "caution": "The crystal's structure or ground state is in some doubt; see the notes after the results.", "structure": {"cell": {"a": 9.791, "c": 9.824}, "sites": [["La", "8g", 0.0703, 0.321, 0.9458], ["La", "8g", 0.073, 0.1828, 0.3022], ["Bi", "2a", 0, 0, 0], ["Bi", "8g", 0.1231, 0.2478, 0.6251], ["Te", "2c", 0, 0.5, 0.25]], "relaxed_in": "r²SCAN+rVV10", "starting_structure": "a calculated one from the Alexandria database"}, "values": {"mean_charges_e": {"La": 1.25, "Bi": -1.7, "Te": -1.54}, "mean_basin_volumes_Å3": {"La": 26.6, "Bi": 43.5, "Te": 40.8}}, "ground_state": {"method": "r²SCAN+rVV10", "program": "our DFT code", "energy_above_hull_meV_per_atom": 44, "magnetic_order": "ferromagnetic", "kind_of_order_is_decided_in_this_method": false}, "notes_on_the_results": {"notes": ["The remaining notes are on the crystal's structure and ground state.", "The magnetic order is undecided, since the lowest states are too close to rank with confidence. DFT often gives a metal weak moments that the real one lacks, so this one's may not be real."]}, "run_times": {"this_property": ["Our DFT code, r²SCAN+rVV10 single point with Bader charges, 2 runs (14 atoms, 192 k-points, spin-polarised): 99 s to 4.0 min each on 16 vCPUs (AMD EPYC)."]}}